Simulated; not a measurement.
{"formula": "TiS2", "space_group": "Fd-3m", "property": "surface energy and work function", "of": {"face": "(1 1 1)", "termination": "half a plane of Ti, with 4 S at 1.44 Å beneath it as cut"}, "method": {"name": "r²SCAN on a slab", "program": "dft", "known_error": "In our r²SCAN tests, work functions were 0.2 eV too low on average and up to 0.7 (37 faces of 16 crystals), and five elements' mean surface energies within 21% of measurement; compounds' are untested."}, "notes": ["The surface stress is rough: in our test on one face of a metal, it went from 0.8 to 1.9 N/m with the mesh and the thickness.", "The cut leaves half of one plane on each side, and a face that ends in a whole plane can have very different values.", "The cut breaks 7.2 Ti–S (2.43 Å) bonds per nm², for the two new faces together.", "The slab is bare and stoichiometric. A learned potential (PET-OMat) chose its cut and starting positions, from which r²SCAN relaxed it. A reconstruction may have been missed, and no other thickness was tried.", "The remaining notes are on the crystal's structure and ground state.", "A real form can lie above another if it is made at high pressure or temperature. DFT can also misrank two forms, as r²SCAN puts rutile above anatase, and hcp Co above bcc."], "caution": "Some of these results are doubtful; see the notes after them.", "values": {"surface_energy_J_per_m2": 0.63, "work_function_eV": null, "tensile_surface_stress_averaged_over_directions_N_per_m": -0.6, "outer_atoms_move_out_from_slab_middle_A": {"Ti": -0.47}}, "structure": {"origin_choice": 2, "cell": {"a": 9.813}, "sites": [["Ti", "16c", 0, 0, 0], ["S", "32e", 0.2473, 0.2473, 0.2473]], "relaxed_in": "r²SCAN", "starting_structure": "a calculated one from the Materials Project", "slab": {"atoms": 48, "thickness_A": 11.3, "surface_cell": {"a": 6.94, "b": 12.02, "gamma": 90.0}}}, "ground_state": {"method": "r²SCAN", "program": "dft", "energy_above_hull_meV_per_atom": 17, "magnetic_order": "none"}, "notes_on_the_results": {"notes": ["The crystal has next to no gap, but the slab has one of 0.78 eV, and its Fermi level is taken at the middle of that. So its levels are unreliable, and aren't given as values.", "The remaining notes are on the crystal's structure and ground state.", "The crystal lies 17 meV per atom above another structure of this formula, one from the Materials Project in space group P-3m1.", "The ground state's bands, in r²SCAN, touch or overlap only slightly, and that functional can close a real gap."]}, "run_times": {"this_property": ["The learned potential PET-OMat, first guess at the structure, which DFT may not use (12 atoms): 10 s on 4 vCPUs (Intel Xeon).", "The learned potential PET-OMat, screening and relaxations of candidate slabs, 3 runs (at most 112 atoms): from 58 s (1 face) to 3.9 min (8 faces) on 16 vCPUs (AMD EPYC), summing to 6.7 min.", "r²SCAN relaxation in a fixed cell, 2 runs (36 atoms, cell with vacuum): 4 s (36 k-points, 4 steps) and 4 s (24 k-points, 5 steps) on one H100 GPU.", "r²SCAN relaxation in a fixed cell (48 atoms, 18 k-points, cell with vacuum, 5 steps): 38 s on 16 vCPUs (AMD EPYC).", "r²SCAN single point, 3 runs: from 30 s (12 atoms, 896 k-points) to 79 s (36 atoms, 64 k-points, cell with vacuum) on 4 vCPUs, summing to 2.7 min.", "r²SCAN single point, 3 runs: from 32 s (48 atoms, 40 k-points, cell with vacuum) to 56 s (24 atoms, 480 k-points) on 16 vCPUs, summing to 2.0 min.", "r²SCAN single point with band energies (36 atoms, 64 k-points, bands at 10 k-points, cell with vacuum): 1.8 min on 4 vCPUs (AMD EPYC 7R32).", "r²SCAN single point with band energies, 2 runs (bands at 14 k-points, cell with vacuum): 37 s (36 atoms, 48 k-points) and 50 s (48 atoms, 40 k-points) on 16 vCPUs (AMD EPYC).", "Together these used 3.2 vCPU-hours and 8 s of an H100.", "These runs were for 3 cuts of its faces together."]}}